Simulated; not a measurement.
{"formula": "C10H7F3O3", "space_group": "P-1", "property": "relaxed structure and formation energy", "method": {"name": "r²SCAN+rVV10", "program": "dft", "known_error": "On molecular and organic crystals with hydrogen in our tests, none with a Hubbard U, it put 14 formation energies 0.1 eV per atom below their measured enthalpies, and made volumes 5% too small, on average. Its competing phases and elements may have used any of our builds. Put on one zero, their energies agreed within 0.13 meV per atom in nine of ten, but about one magnetic run in fifty ended in another state."}, "notes": ["The hull is built from a list of measured and predicted phases of these elements, in the same method. Most of those were relaxed by a learned potential and then loosely by DFT, which in a few left the potential's cell as it was.", "The formation energy leaves out zero-point energy, which matters with so much hydrogen.", "The cohesive energy is relative to free atoms, and not to free molecules.", "An organic compound can lie far above the hull and still keep, since its bonds change only over high barriers.", "The groups are judged by their atoms' distances, and leave out bonds to metals.", "A label such as C1 counts that element's sites, in the structure's order.", "The formation energy is relative to graphite, H₂ molecules, O₂ molecules and F₂ molecules.", "Our list of phases has no other structure of this formula, so none was compared.", "In a crystal of molecules, the gap in r²SCAN+rVV10 was typically 35 to 45% narrower than by G₀W₀ in our tests."], "structure": {"cell": {"a": 5.859, "b": 8.455, "c": 10.071, "alpha": 66.24, "beta": 78.2, "gamma": 78.21}, "sites": [["C", "2i", 0.0389, 0.2193, 0.3131], ["C", "2i", 0.0818, 0.2116, 0.8215], ["C", "2i", 0.0701, 0.2056, 0.0648], ["C", "2i", 0.1623, 0.7096, 0.9402], ["C", "2i", 0.1494, 0.7035, 0.1812], ["C", "2i", 0.1901, 0.1669, 0.9436], ["C", "2i", 0.1818, 0.1604, 0.1945], ["C", "2i", 0.2219, 0.773, 0.6859], ["C", "2i", 0.2721, 0.6638, 0.0628], ["C", "2i", 0.3695, 0.681, 0.5855], ["H", "2i", 0.0772, 0.3506, 0.2884], ["H", "2i", 0.0933, 0.1339, 0.4192], ["H", "2i", 0.1744, 0.1804, 0.7288], ["H", "2i", 0.2364, 0.6695, 0.276], ["H", "2i", 0.369, 0.1011, 0.9476], ["H", "2i", 0.4252, 0.9337, 0.675], ["H", "2i", 0.4526, 0.601, 0.0637], ["O", "2i", 0.2778, 0.9399, 0.6384], ["O", "2i", 0.2906, 0.6674, 0.8266], ["O", "2i", 0.3835, 0.0847, 0.2059], ["F", "2i", 0.3152, 0.7663, 0.449], ["F", "2i", 0.331, 0.5154, 0.6297], ["F", "2i", 0.3995, 0.3203, 0.4202]], "relaxed_in": "r²SCAN+rVV10", "before_relaxation": {"source": "a measured one from the Crystallography Open Database", "space_group": "P-1", "cell": {"a": 5.952, "b": 8.519, "c": 10.204, "alpha": 66.98, "beta": 80.38, "gamma": 78.31}, "sites": [["C", "2i", 0.0521, 0.2178, 0.3106], ["C", "2i", 0.0669, 0.2123, 0.8271], ["C", "2i", 0.0693, 0.205, 0.0662], ["C", "2i", 0.1584, 0.7102, 0.9391], ["C", "2i", 0.1602, 0.7034, 0.1755], ["C", "2i", 0.1809, 0.1675, 0.9469], ["C", "2i", 0.1868, 0.1582, 0.1948], ["C", "2i", 0.2043, 0.7716, 0.6899], ["C", "2i", 0.2742, 0.665, 0.0596], ["C", "2i", 0.3435, 0.6831, 0.5903], ["H", "2i", 0.0871, 0.3328, 0.2957], ["H", "2i", 0.1003, 0.1364, 0.405], ["H", "2i", 0.1426, 0.1859, 0.7469], ["H", "2i", 0.2378, 0.6719, 0.2583], ["H", "2i", 0.3359, 0.1108, 0.9486], ["H", "2i", 0.393, 0.93, 0.666], ["H", "2i", 0.4293, 0.6085, 0.0621], ["O", "2i", 0.256, 0.9392, 0.644], ["O", "2i", 0.2796, 0.6683, 0.8268], ["O", "2i", 0.3844, 0.0819, 0.2064], ["F", "2i", 0.2818, 0.7645, 0.4582], ["F", "2i", 0.3148, 0.519, 0.632], ["F", "2i", 0.4297, 0.3162, 0.4164]]}}, "values": {"formation_energy_eV_per_atom": -0.57, "energy_above_hull_meV_per_atom": 261, "cohesive_energy_eV_per_atom": 5.12, "band_gap_eV": 2.95, "gap_is_direct": true, "least_direct_gap_eV": 2.95, "density_g_per_cm3": 1.74, "volume_Å3_per_atom": 9.63, "magnetic_order": "none", "covalent_groups_of_non_metals_per_formula_unit": {"C10H7F3O3": 1}, "dimensions_of_bonding": 0, "is_polar": false, "nearest_neighbours_Å": {"H–O": 0.99, "C–H": 1.08, "C–O": 1.23, "C–F": 1.34, "C–C": 1.38}, "neighbours": {"C1": "2 H at 1.09 and 1.10 Å (108° apart) and 2 C at 1.51 Å (C–C–C 111°)", "C2, C5, C6 and C9": "1 H at 1.08 Å and 2 C at 1.38 to 1.40 Å (C–C–C 119 to 121°)", "C3": "3 C (2 at 1.40 and 1 at 1.46 Å)", "C4 and C7": "1 O at 1.23 to 1.37 Å and 2 C at 1.39 to 1.51 Å", "C8": "2 O at 1.38 and 1.43 Å and 2 C at 1.51 and 1.54 Å", "C10": "3 F at 1.34 Å and 1 C at 1.54 Å", "H1, H2, H3, H4, H5 and H7": "1 C at 1.08 to 1.10 Å", "H6": "1 O at 0.99 Å, facing 1 O at 1.75 Å (O–H···O 160°)", "O1": "1 H at 0.99 Å and 1 C at 1.38 Å", "O2": "2 C at 1.37 and 1.43 Å (115° apart)", "O3": "1 C at 1.23 Å", "F1, F2 and F3": "1 C at 1.34 Å"}, "lowest_mixture_of_other_formulas": [{"formula": "C", "share_of_atoms": 0.413}, {"formula": "(H3O)(HF)F", "space_group": "P2_1/c", "share_of_atoms": 0.304, "formation_energy_eV_per_atom": -1.46, "structure_is_from": "the Materials Project"}, {"formula": "(H3O)F", "space_group": "Pnma", "share_of_atoms": 0.217, "formation_energy_eV_per_atom": -1.363, "structure_is_from": "the Materials Project"}, {"formula": "CO2", "space_group": "Pa-3", "share_of_atoms": 0.065, "formation_energy_eV_per_atom": -1.384, "structure_is_from": "the Materials Project"}], "energy_above_that_mixture_meV_per_atom": 261}, "measured": ["Measured at 100 K: a = 5.952 Å, b = 8.519 Å, c = 10.204 Å, α = 66.98°, β = 80.38° and γ = 78.31° (Asiri et al., Acta Crystallographica E, 2012; COD 2235643). The relaxed volume is 4.6% smaller. In the measured cell, the relaxed fractional coordinates put every atom within 0.26 Å of its measured place.", "Measured: volume 10.09 Å³/atom (100 K, diffraction)."], "notes_on_the_results": {"notes": ["DFT reaches this structure both by itself and after a learned potential has taken the relaxation's first steps. No distortion of lower symmetry was looked for, except any that an order of spins or orbitals brings, so the crystal may be unstable against one.", "The strongest bonds, judged by their lengths, form separate C₁₀H₇O₃F₃ groups, and the shortest contact between those is H–O at 1.75 Å. Between atoms other than H it is O–O at 2.70 Å.", "No moments survive from a start with parallel spins.", "The band gap is direct, at the zone-boundary point k = (0.5, 0.5, 0.5). The valence bands are as high at the zone-boundary point k = (0.5, 0.5, 0), to within 0.01 eV. Here k is in the reciprocal axes of the conventional cell."]}, "run_times": {"relaxation_and_ground_state": ["The learned potential PET-MAD, first guess at the structure, which DFT may not use (46 atoms): 43 s on 4 vCPUs (AMD EPYC).", "r²SCAN+rVV10 single point, 2 runs (46 atoms, 24 k-points, spin-polarised): 12 to 13 s each on 16 vCPUs (AMD EPYC).", "r²SCAN+rVV10 relaxation, 5 runs (46 atoms): from 7 s (24 k-points, 2 steps) to 43 s (24 k-points, 17 steps) on 16 vCPUs (AMD EPYC), summing to 2.2 min.", "r²SCAN+rVV10 single point with band energies, 3 runs (46 atoms, 24 k-points): from 12 s (bands at 45 k-points) to 21 s (bands at 90 k-points) on 16 vCPUs (AMD EPYC), summing to 50 s.", "Together these used 59 vCPU-minutes."]}}